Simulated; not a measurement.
{"formula": "YAuSn", "space_group": "F-43m", "property": "refractive index and optical absorption", "method": {"name": "r²SCAN by independent particles, moved to HSE06's gap, without excitons, local fields, phonons or spin–orbit coupling", "program": "dft", "known_error": "In our test on PbTe, whose gap spin–orbit coupling nearly closes, this method falsely made it a solar cell of 28% efficiency."}, "notes": ["The remaining notes are on the crystal's structure and ground state.", "In an intermetallic compound, boride, carbide or silicide of a transition metal, the gap in r²SCAN can be too wide as well as too narrow.", "With spin–orbit coupling a gap in r²SCAN is usually too narrow, so it needn't be nearer the real one than the gap without."], "caution": "Some of these results are doubtful; see the notes after them.", "structure": {"cell": {"a": 6.697}, "sites": [["Y", "4a", 0, 0, 0], ["Au", "4c", 0.25, 0.25, 0.25], ["Sn", "4b", 0.5, 0.5, 0.5]], "relaxed_in": "r²SCAN", "starting_structure": "a calculated one from the Alexandria database"}, "values": {"refractive_index_at_long_wavelengths": 4.17, "electronic_permittivity": 17.4, "refractive_index_at_589_nm": 5.26, "abbe_number": null, "onset_of_direct_absorption_at_1_per_μm_eV": 1.48, "onset_above_band_gap_eV": 1.29, "onset_of_direct_absorption_at_10_per_μm_eV": 1.72, "direct_absorption_at_589_nm_per_μm": 52, "efficiency_of_an_ideal_solar_cell_0.5_μm_thick_by_direct_absorption_percent": 0.3}, "ground_state": {"method": "r²SCAN", "program": "dft", "energy_above_hull_meV_per_atom": 0, "magnetic_order": "none"}, "notes_on_the_results": {"notes": ["Spin–orbit coupling takes much of HSE06's gap, so this spectrum, which lacks it, may be far from the real one.", "Every transition is moved up by 0.36 eV, which makes the least direct gap 1.45 eV, as in HSE06. The band gap in HSE06 is 0.19 eV, and without phonons nothing is absorbed between the two.", "The transition across r²SCAN's least direct gap, at Γ, is allowed: its Kane energy 2|p|²/m is 11.21 eV, as a mean over polarisations. That is summed over the 3 transitions within about 0.03 eV of the lowest.", "Up to 8 eV, the mean ε₂, smoothed by 0.1 eV, has peaks of 26 at 2.3 eV, 15 at 4.6 eV, 12 at 5.2 eV and 5.9 at 6.3 eV.", "Light of 589 nm lies above the direct gap, so the index there is the real part of a complex one, which we haven't tested and which can change fast with the wavelength. The index doesn't rise from 656 nm to 486, where it is 6.09 and 4.31, so it has no Abbe number.", "Sunlight (AM1.5G) offers 69.0 mA/cm² above the band gap of 0.19 eV, of which a film 500 nm thick on a mirror, with no reflection at its front, absorbs 29.8 by direct transitions. With only the radiative loss of a perfect absorber with that gap, a film's efficiency would be 0.3%. With so indirect a gap a real film also absorbs with a phonon's help, as silicon does, and could be far more efficient.", "Spin–orbit coupling, which is left out, leaves little or no band gap, and may move the onsets too. A solar cell's efficiency could be far from this one.", "The onsets share the error of HSE06's gap. In our tests on 27 semiconductors to which it gave under 1 eV, HSE06 missed the measured gap by 0.2 eV on average.", "The remaining notes are on the crystal's structure and ground state.", "Spin–orbit coupling takes the ground state's density of states at the Fermi level from 0.00 to 0.03 per eV per atom."]}, "run_times": {"this_property": ["HSE06 single point (3 atoms, 6×6×6 k-mesh): 9 s on 16 vCPUs (AMD EPYC).", "r²SCAN single point with independent-particle optics (3 atoms, 432 k-points, 42 bands, k·p interpolation between the k-points): 15 s on 4 vCPUs (AMD EPYC).", "r²SCAN single point with independent-particle optics (3 atoms, 432 k-points, 1 k-point for the optics, 11 empty bands): 6 s on 4 vCPUs (AMD EPYC).", "Together these used 3.8 vCPU-minutes."]}}